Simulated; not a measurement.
{"formula": "Ca2ZrTiGe2O10", "space_group": "P-1", "property": "surface energy and band edges", "of": {"face": "(1 0 -1)", "terminations": ["Ca, with O at 0.34 Å beneath it as cut", "O, with Ti at 0.70 Å beneath it as cut"]}, "method": {"name": "r²SCAN on a slab, with HSE06 for the band edges that are marked so", "program": "dft", "known_error": "In our tests on ten faces, ionisation energies were on average 0.4 eV off in HSE06 and 0.8 in r²SCAN, and up to 1.1 and 1.7 too low (MgO), and seven faces' affinities 0.3 and 0.4 eV off on average, and up to 0.9 and 1.2; the surface energy is untested."}, "notes": ["The band edges are the crystal's own, and leave out the face's states in the gap, which either side may hold.", "The cut isn't flat, but goes round some atoms.", "The cut breaks 11.8 Ca–O (2.29 to 2.92 Å), 4.7 Ti–O (2.02 to 2.04 Å) and 2.4 Zr–O (2.04 Å) bonds per nm², for the two new faces together.", "The slab's two sides differ, so its energy and stress are their means, and any pair of numbers is in the order of the terminations.", "The slab is bare and stoichiometric. A learned potential (PET-OMat) chose its cut and starting positions, from which r²SCAN relaxed it, with its middle held. A reconstruction may have been missed.", "The remaining notes are on the crystal's structure and ground state.", "In a wide-gap oxide of Ti, V, Nb, Ta, Mo or W, the gap in r²SCAN is typically 0 to 15% below the measured edge of absorption, by our tests."], "caution": "Some of these results are doubtful; see the notes after them.", "structure": {"cell": {"a": 5.479, "b": 5.728, "c": 7.316, "alpha": 104.93, "beta": 101.63, "gamma": 107.1}, "sites": [["Ca", "2i", 0.3356, 0.6772, 0.7063], ["Zr", "1a", 0, 0, 0], ["Ti", "1b", 0, 0, 0.5], ["Ge", "2i", 0.3248, 0.6865, 0.2538], ["O", "2i", 0.0921, 0.9405, 0.7389], ["O", "2i", 0.0769, 0.6773, 0.3764], ["O", "2i", 0.2855, 0.3766, 0.1091], ["O", "2i", 0.3187, 0.8858, 0.1101], ["O", "2i", 0.3821, 0.2315, 0.55]], "relaxed_in": "r²SCAN", "starting_structure": "a calculated one from the Materials Project", "slab": {"atoms": 80, "thickness_A": 23.8, "surface_cell": {"a": 5.73, "b": 7.76, "gamma": 73.3}}}, "values": {"mean_surface_energy_J_per_m2": 1.06, "ionisation_energy_eV": [6.56, 7.13], "electron_affinity_eV": [2.91, 3.48], "ionisation_energy_hse06_eV": [7.31, 7.89], "electron_affinity_hse06_eV": [2.38, 2.95], "filled_surface_states_above_valence_top_eV": 0.67, "mean_tensile_surface_stress_averaged_over_directions_N_per_m": 0.3, "outer_atoms_move_out_from_slab_middle_A": [{"Ca": -0.27}, {"O": 0.12}]}, "ground_state": {"method": "r²SCAN", "program": "dft", "energy_above_hull_meV_per_atom": 5, "magnetic_order": "none"}, "notes_on_the_results": {"notes": ["The surface stress isn't converged with thickness: a thinner slab gives 0.1 N/m."]}, "run_times": {"this_property": ["The learned potential PET-OMat, first guess at the structure, which DFT may not use (16 atoms): 11 s on 4 vCPUs (AMD EPYC).", "The learned potential PET-OMat, screening and relaxations of candidate slabs, 3 runs (at most 128 atoms): from 2.2 min (1 face) to 19 min (18 faces) on 16 vCPUs, summing to 24 min.", "r²SCAN relaxation in a fixed cell, 5 runs (cell with vacuum): from 34 s (48 atoms, 9 k-points, 7 steps) to 99 s (80 atoms, 9 k-points, 7 steps) on 16 vCPUs (AMD EPYC), summing to 4.4 min.", "r²SCAN single point, 8 runs (cell with vacuum): from 15 s (64 atoms, 4 k-points) to 54 s (80 atoms, 12 k-points) on 16 vCPUs (AMD EPYC), summing to 4.0 min.", "r²SCAN single point, 3 runs (16 atoms): from 11 s (60 k-points) to 17 s (72 k-points) on 4 vCPUs (AMD EPYC), summing to 43 s.", "r²SCAN single point with band energies, 2 runs (cell with vacuum): 93 s (96 atoms, 9 k-points, bands at 17 k-points) and 2.2 min (80 atoms, 12 k-points, bands at 29 k-points) on 16 vCPUs (AMD EPYC).", "r²SCAN single point with band energies, 2 runs (16 atoms, bands at 1 k-point): 9 s (36 k-points) and 12 s (48 k-points) on 4 vCPUs (AMD EPYC).", "HSE06 single point with band energies (16 atoms, 36 k-points, bands at 4 k-points): 19 s on 16 vCPUs (AMD EPYC).", "HSE06 single point, 2 runs (cell with vacuum): 70 s (48 atoms, 6 k-points) and 1.9 min (64 atoms, 4 k-points) on 16 vCPUs (AMD EPYC).", "Together these used 11 vCPU-hours.", "These runs were for 3 cuts of its faces together."]}}